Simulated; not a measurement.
{"formula": "Ba(N3)2", "space_group": "P2_1/m", "property": "point defect", "of": {"defect": "interstitial H"}, "method": {"name": "r²SCAN supercell at one k-point, searched from several starting structures in PBEsol, corrected for its size, and set against HSE06's band edges", "program": "VASP 6.6.1, with our DFT code for the band edges and the permittivity, and pydefect 0.10.1 for the correction"}, "notes": ["Charges from +1 to −1 were calculated, in a supercell of 56 atoms whose images lie 10.3 Å apart. There, at one mean-value k-point, away from Γ, VASP relaxed eleven defect structures with PBEsol, and then, with r²SCAN, the best at each charge that the defect held. A relaxation stops, often at its first step in the second functional, once it is predicted to gain under 4 meV more in the first or 8 meV in the second, and that gain is counted. One that runs out of steps may have up to 50 meV left. The size correction (after Kumagai and Oba) uses a static permittivity of 5.3 to 8.1 by axis.", "Only its likeliest places were calculated, so a lower one may have been missed. Only the nearest neighbours are listed, so longer bonds may be left out. HSE06 often makes so wide a gap too narrow, by a few tenths of an eV or, in the widest, by over 2 eV, so levels may lie further from one edge or both than is given, and one just inside the true gap may be missed. The edges' error also passes into the formation energies of charged states, and of those with a shallow or localised carrier.", "The remaining notes are on the crystal's structure and ground state.", "r²SCAN makes azides too stable beside N₂. So an azide can seem stable though the real one would release energy by giving off N₂.", "The gap in r²SCAN is typically 20 to 30% too narrow, by our tests."], "caution": "Some of these results are doubtful; see the notes after them.", "values": {"host_band_gap_eV": 5.09, "stable_charges": [1, 0, -1], "transition_levels": [{"charges": "+1/0", "above_valence_band_eV": 2.14, "below_conduction_band_eV": 2.95}, {"charges": "0/-1", "above_valence_band_eV": 3.38, "below_conduction_band_eV": 1.71}], "formation_energy_with_fermi_level_at_valence_band_top_eV": {"+1": -0.52, "0": 1.62, "-1": 5.0}, "formation_energy_with_fermi_level_in_mid_gap_eV": 1.62, "growth_for_these_energies": {"favours_the_defect": "most", "chemical_potentials_from_elements_at_0_K_eV": {"H": -0.71}, "in_equilibrium_with": ["H₂ gas at 1000 K and 1 bar"]}, "unpaired_electrons": {"+1": 0, "0": 1, "-1": 0}, "capture_of_a_carrier": {"charge_before": 1, "captures": "electron", "zero_phonon_line_eV": 2.95, "relaxation_energy_eV": 1.96, "mean_phonon_energy_meV": 73, "huang_rhys_factor": null, "classical_barrier_to_nonradiative_capture_eV": 0.13, "emission_peak_if_radiative_eV": 0.99, "emission_width_at_300_K_eV": 0.95}}, "structure": {"cell": {"a": 5.451, "b": 4.389, "c": 9.632, "beta": 99.26}, "sites": [["Ba", "2e", 0.1723, 0.25, 0.2174], ["N", "2e", 0.1384, 0.25, 0.9033], ["N", "2e", 0.3506, 0.25, 0.8923], ["N", "2e", 0.5613, 0.25, 0.8838], ["N", "2e", 0.709, 0.25, 0.3342], ["N", "2e", 0.7423, 0.25, 0.4576], ["N", "2e", 0.7752, 0.25, 0.5813]], "relaxed_in": "r²SCAN", "starting_structure": "a measured one from the Crystallography Open Database"}, "ground_state": {"method": "r²SCAN", "program": "our DFT code", "energy_above_hull_meV_per_atom": 65, "magnetic_order": "none"}, "notes_on_the_results": {"notes": ["Aligned by the mean electrostatic potential, HSE06's valence-band top lies 0.48 eV below r²SCAN's, and its conduction-band bottom 0.34 eV above r²SCAN's, whose gap is 4.27 eV with the supercell's settings. Unless it is said below, a deep level stays put while those edges move, so its depth changes by that edge's shift.", "At a charge of +1, it has 1 N at 1.05 Å. At a charge of 0, with one unpaired electron and 60% of the atoms' spin on one N, it has 1 N at 1.03 Å, and 2 N atoms have moved 0.6 to 0.7 Å off their sites. At a charge of −1, it has 1 N at 1.03 Å, and 2 N atoms have moved 0.7 to 0.9 Å off their sites.", "At a charge of +1 the defect can capture an electron from the conduction-band bottom, which frees 2.95 eV. The atoms then move, by 5.7 amu^½ Å in mass-weighted distance, and give 1.96 eV to phonons, so the emission peaks at 0.99 eV. Of that relaxation, 0.37 eV is the correction for the cell's size, mostly for the ions' polarisation beyond it. The motion and its forces are only those within the cell. By the forces that set off that motion, the phonons' mean energy is 73 meV, and so the Huang–Rhys factor is 27. That makes the band 0.89 eV wide at half its height in the cold, and 0.95 eV at 300 K. The two states' parabolas cross 0.13 eV up, which is the classical barrier to capture without light. Any error in HSE06's gap passes into these energies. Stiff modes rule the phonons' mean energy, and far softer ones the atoms' motion, so that Huang–Rhys factor can't be trusted. The electron is taken from its band's edge, though by this method it first traps itself in this crystal, by 1.02 eV, which would lower the zero-phonon line by as much. In our tests in GaN, this method's emission peaks were 0.15 to 0.9 eV too low.", "In r²SCAN the lowest state at a charge of −1 came from the proton's own structure, and lies 0.91 eV below the best from the other starting structures. From +1 to that state the H stays bonded to N, and the highest filled orbital then has its largest share, 54%, on one N.", "H is bonded at −1 as it is at +1, so it isn't a hydride there, and the two electrons are on the host.", "H₂ is taken as no richer than at 1000 K and 1 bar, and all else is at 0 K. With the Fermi level less than 0.52 eV above the valence-band top, or less than 0.09 eV below the conduction-band bottom, its energy is below zero, so it would form until it had pushed the Fermi level back."], "on_the_method": {"known_error": "This sort of defect wasn't checked systematically, but donors' levels deeper than 0.1 eV were 0.4 eV from measured ones on average, and anion vacancies' 0.6 eV; formation energies were 0.5 eV off for Schottky and Frenkel pairs, nearly all in halides, and a like calculation of neutral oxygen vacancies was 0.8 eV off."}}, "run_times": {"this_property": ["Our DFT code, r²SCAN single point (14 atoms, 48 k-points): 8 s on 4 vCPUs (AMD EPYC).", "Our DFT code, HSE06 single point with band energies (14 atoms, 24 k-points, bands at 1 k-point): 43 s on 16 vCPUs (AMD EPYC).", "Our DFT code, r²SCAN single point with band energies (14 atoms, 105 k-points, bands at 4 k-points): 11 s on 4 vCPUs (AMD EPYC).", "Our DFT code, r²SCAN DFPT Γ-point phonons, permittivity and Born charges with their ground state (14 atoms, 48 k-points, further k-points of its own for the field's response): 17 s on 16 vCPUs (AMD EPYC).", "pydefect, finite-size charge corrections, 13 runs: 2 to 3 s each on 4 vCPUs (AMD EPYC), summing to 34 s.", "Its runs, timed or not, include those on the perfect crystal, and any on an element, but not those behind its hull of competing phases."]}}